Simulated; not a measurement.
{"formula": "CuGaS2", "space_group": "Pmn2_1", "property": "Seebeck coefficient against doping and temperature", "of": {"carriers": "electrons"}, "method": {"name": "Boltzmann equation at a constant relaxation time, on r²SCAN's bands with spin–orbit coupling", "program": "The DFT code and BoltzTraP2 26.3.1", "known_error": "In our tests on six undoped semimetals at 300 K, it had the wrong sign in four, and missed the measured coefficients by 9 to 177 μV/K. In later tests with the DFT code on ScAs and WSi₂, whose bands overlap by over 1 eV, it had the right signs, and missed their small coefficients by up to 7 μV/K. In our tests on 18 doped crystals with gaps under 1 eV in r²SCAN, it missed 76 measured coefficients by 24 μV/K in the median, and nine in ten by under 100."}, "notes": ["BoltzTraP2 interpolated the bands from 187 k-points that symmetry leaves distinct, and misses further points near the edges by about 1 meV.", "The undoped values hang on the gap, and the coefficient above all on the assumption that electrons and holes have the same relaxation time.", "Each mass is that of one parabolic band with as many electrons and the same conductivity or Seebeck coefficient. Those are of the electrons alone, and count the undoped crystal's own among them.", "The values without an axis are for grains of all orientations side by side.", "While one sign of carrier conducts, the coefficient depends on how the relaxation time changes with energy, and not on its length. The second set of values has scattering in proportion to the density of states, which in doped crystals missed measurements by more, nearly always falling short, and sometimes had the wrong sign.", "Doping only moves the Fermi level in the static crystal's bands, which is crude at 10²¹ per cm³. Phonon drag and polarons are left out, and whether the crystal can be so doped or so heated isn't calculated.", "The remaining notes are on the crystal's structure and ground state.", "r²SCAN puts Cu's and Ag's filled d levels too high, so such a compound's gap is typically 0.6 to 1.1 eV too narrow, and can close."], "caution": "Some of these results are doubtful; see the notes after them.", "structure": {"cell": {"a": 3.779, "b": 7.498, "c": 5.306}, "sites": [["Cu", "2a", 0, 0.1221, 0], ["Ga", "2a", 0, 0.6395, 0.0328], ["S", "2a", 0, 0.3724, 0.2639], ["S", "2a", 0, 0.8817, 0.2641]], "relaxed_in": "r²SCAN", "starting_structure": "a calculated one from the Alexandria database"}, "values": {"net_doping_per_cm3": [1e+18, 1e+19, 1e+20, 1e+21], "seebeck_coefficient_microvolt_per_K": {"300 K": [-54, -79, -31, null], "600 K": [-35, -69, -71, null], "900 K": [-36, -55, -110, null]}, "seebeck_coefficient_with_scattering_by_density_of_states_microvolt_per_K": {"300 K": [-68, -31, 2, null], "600 K": [-63, -51, 3, null], "900 K": [-56, -51, -6, null]}, "seebeck_coefficient_by_axis_microvolt_per_K": {"a": {"300 K": [-8, -69, -34, null], "600 K": [27, -26, -83, null], "900 K": [20, -9, -132, null]}, "b": {"300 K": [-126, -89, -28, null], "600 K": [-134, -125, -58, null], "900 K": [-140, -135, -90, null]}, "c": {"300 K": [-85, -87, -30, null], "600 K": [-74, -94, -63, null], "900 K": [-67, -80, -93, null]}}, "conductivity_over_relaxation_time_1e18_per_ohm_m_s": {"300 K": [0.8, 1.6, 8.7, null], "600 K": [2.1, 2.4, 8.3, null], "900 K": [3.7, 3.9, 7.9, null]}, "conductivity_over_relaxation_time_by_axis_1e18_per_ohm_m_s": {"a": {"300 K": [1.2, 2.2, 11, null], "600 K": [3.2, 3.4, 11, null], "900 K": [5.8, 5.9, 11, null]}, "b": {"300 K": [0.49, 1.2, 6.5, null], "600 K": [1.3, 1.6, 6.0, null], "900 K": [2.1, 2.3, 5.3, null]}, "c": {"300 K": [0.69, 1.5, 8.8, null], "600 K": [1.9, 2.3, 8.2, null], "900 K": [3.3, 3.5, 7.5, null]}}, "undoped_seebeck_coefficient_microvolt_per_K": {"300 K": -40, "600 K": -30, "900 K": -33}, "undoped_seebeck_coefficient_with_scattering_by_density_of_states_microvolt_per_K": {"300 K": -73, "600 K": -64, "900 K": -57}, "undoped_seebeck_coefficient_by_axis_microvolt_per_K": {"a": {"300 K": 12, "600 K": 34, "900 K": 23}, "b": {"300 K": -128, "600 K": -135, "900 K": -140}, "c": {"300 K": -76, "600 K": -71, "900 K": -66}}, "undoped_conductivity_over_relaxation_time_1e18_per_ohm_m_s": {"300 K": 0.76, "600 K": 2.1, "900 K": 3.7}, "undoped_conductivity_over_relaxation_time_by_axis_1e18_per_ohm_m_s": {"a": {"300 K": 1.2, "600 K": 3.2, "900 K": 5.8}, "b": {"300 K": 0.44, "600 K": 1.2, "900 K": 2.1}, "c": {"300 K": 0.64, "600 K": 1.9, "900 K": 3.3}}, "undoped_carriers_of_each_sign_per_cm3": {"300 K": 3.3e+18, "600 K": 1.2e+19, "900 K": 2.7e+19}, "fermi_level_above_the_conduction_band_bottom_eV": {"300 K": [0.06, 0.12, 0.37, null], "600 K": [0.1, 0.13, 0.35, null], "900 K": [0.14, 0.15, 0.31, null]}, "conductivity_mass_in_electron_masses": {"300 K": [0.15, 0.18, 0.32, null], "600 K": [0.21, 0.22, 0.34, null], "900 K": [0.27, 0.28, 0.37, null]}, "seebeck_mass_in_electron_masses": {"300 K": [0.12, 0.14, 0.22, null], "600 K": [0.16, 0.17, 0.26, null], "900 K": [0.21, 0.22, 0.33, null]}, "highest_power_factor_over_relaxation_time_1e10_W_per_m_K2_s": {"300 K": 1.6, "600 K": 9.5, "900 K": 23}, "doping_at_that_power_factor_per_cm3": {"300 K": 2e+20, "600 K": 3e+20, "900 K": 4e+20}, "seebeck_coefficient_at_that_power_factor_microvolt_per_K": {"300 K": -34, "600 K": -76, "900 K": -111}, "gap_of_these_bands_eV": 0.0}, "ground_state": {"method": "r²SCAN", "program": "dft", "energy_above_hull_meV_per_atom": 82, "magnetic_order": "none"}, "notes_on_the_results": {"notes": ["The undoped crystal's own electrons and holes change the coefficient by 10 μV/K or more up to 10¹⁸ per cm³ at 300 K, up to 10¹⁹ at 600 K and up to 10¹⁹ at 900 K, and the second set's often at heavier doping and lower temperature too. Those values hang on the gap, and on giving electrons and holes the same relaxation time. r²SCAN can close a real gap. HSE06 gives these bands a gap of 0.73 eV.", "The bands have next to no gap or overlap, against a gap or overlap of under 0.05 eV without spin–orbit coupling. A narrow gap or an overlap can change much with the method, and these results with it.", "Within 0.3 eV of their bottom, the conduction bands have minima at Γ (one valley).", "If the real crystal has a gap, even HSE06 may leave it too narrow or closed, since the structure was relaxed without one, which can move the bonds that set it.", "A null Seebeck coefficient at one doping is where the Fermi level would lie over 0.5 eV beyond the gap, which wasn't calculated.", "The highest power factor is sought among the dopings of 10¹⁷ to 10²¹ per cm³ that give the coefficient the carriers' own sign, and leave the Fermi level within 0.5 eV of the gap. At 300, 600 and 900 K it is still rising at one of those limits. At 300 and 600 K its coefficient is under 100 μV/K in size, so the carriers' own conduction of heat would leave a poor thermoelectric.", "The remaining notes are on the crystal's structure and ground state.", "The crystal lies 82 meV per atom above another structure of this formula, a measured one (COD 9009886) in space group I-42d."]}, "run_times": {"this_property": ["r²SCAN+SOC single point with band energies, 4 runs (8 atoms, 320 k-points): from 27 s (bands at 60 k-points) to 76 s (bands at 71 k-points) on 16 vCPUs (Intel Xeon), summing to 3.0 min.", "BoltzTraP2, band interpolation and Boltzmann transport (8 atoms, 12 bands, 187 irreducible k-points): 12 s on 4 vCPUs (AMD EPYC).", "BoltzTraP2, band interpolation and search for valleys (8 atoms, 12 bands, 187 irreducible k-points): 10 s on 4 vCPUs (AMD EPYC).", "Together these used 49 vCPU-minutes."]}}